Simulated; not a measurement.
{"formula": "Y4ZrSi3", "space_group": "P-31m", "property": "electric field gradients and quadrupole couplings", "method": {"name": "r²SCAN", "program": "dft", "known_error": "In our tests on 74 crystals, none a known magnet or with a U, 83 quadrupole couplings lay typically 10% from the measured ones, but small ones can be far off, and in four salts with nearly degenerate d orbitals Fe's Mössbauer splittings were mostly 1.6 to 3 times too large."}, "notes": ["The gradients are for atoms at rest. Vzz is the tensor's principal value of largest size. A coupling is the size of eQVzz/h, for the isotope's tabulated quadrupole moment Q (Stone, IAEA, INDC(NDS)-0833, 2021). A site's number counts its element's sites in the structure's order.", "The gradients are those of the magnetic state, whose order, uneven filling of the orbitals or slight distortion can give a site a gradient or an asymmetry that the structure's symmetry forbids. Where it makes a site's atoms differ, the largest is given. An NQR line leaves out the hyperfine field of that order, which would split it."], "caution": "Some of these results are doubtful; see the notes after them.", "values": {"sites": {"Y1": {"Vzz_1e21_V_per_m2": -3.92, "asymmetry": 0.0}, "Y2": {"Vzz_1e21_V_per_m2": 5.51, "asymmetry": 0.82}, "Zr": {"Vzz_1e21_V_per_m2": 2.36, "asymmetry": 0.0, "Vzz_axis": "along c (towards a neighbouring Y)", "isotope": "91Zr", "quadrupole_coupling_size_MHz": 10.1, "highest_NQR_line_MHz": 3.02}, "Si": {"Vzz_1e21_V_per_m2": 3.18, "asymmetry": 0.06}}}, "structure": {"cell": {"a": 8.347, "c": 6.223}, "sites": [["Y", "2c", "1/3", "2/3", 0], ["Y", "6k", 0.2455, 0, 0.2564], ["Zr", "2d", "1/3", "2/3", 0.5], ["Si", "6k", 0.3987, 0, 0.724]], "relaxed_in": "r²SCAN", "starting_structure": "a calculated one from the Materials Project"}, "ground_state": {"method": "r²SCAN", "program": "dft", "energy_above_hull_meV_per_atom": 38, "magnetic_order": "ferromagnetic", "kind_of_order_is_decided_in_this_method": false}, "notes_on_the_results": {"notes": ["At Y1, Y2 and Si, a coarser mesh of k-points may change the gradient by up to a quarter, or by 0.04 × 10²¹ V/m² where it is small.", "Where the asymmetry is near 1, Vzz's sign and axis say little.", "The remaining notes are on the crystal's structure and ground state.", "DFT often gives a metal weak moments that the real one lacks, so this one's may not be real."]}, "run_times": {"this_property": ["r²SCAN single point with electric field gradients, 2 runs (16 atoms, spin-polarised): 49 s (288 k-points) and 75 s (640 k-points) on 16 vCPUs (AMD EPYC)."]}}